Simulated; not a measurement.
{"formula": "Hf8Co2Pt", "space_group": "C2/m", "property": "Bader charges", "method": {"name": "r²SCAN, with Bader's analysis of the density", "program": "our DFT code", "known_error": "In our tests on over 100 crystals, our DFT code's and VASP's mean charges of an element differed by 0.01 e in the median, and by about 0.3 e at most, in perchlorates, where our DFT code's match a calculation with all the electrons."}, "notes": ["Sites are numbered by element in the order of the structure's list, and are given only where an element's atoms differ by 0.05 e or more.", "A Bader charge is not an oxidation state: in a salt it's usually smaller, and in an alloy it also counts how the atoms share the space.", "Our own script averages the atoms' charges, and gives any maximum of the density on a bond between two like atoms of a non-metal or metalloid to those atoms.", "Electrons between the atoms, as in an electride, count as an atom's unless the density has a maximum there.", "The values leave out spin–orbit coupling.", "The remaining notes are on the crystal's structure and ground state.", "r²SCAN puts the magnetic metals Cr, Fe and Co too low in energy beside many of their compounds, so one that has been made can seem unstable, most of all where that element is among its competing phases."], "values": {"mean_charges_e": {"Hf": 0.89, "Co": -2.23, "Pt": -2.66}, "charges_of_unlike_sites_e": {"Hf1": 0.93, "Hf2": 1.09, "Hf3": 0.59, "Hf4": 0.95}, "mean_basin_volumes_Å3": {"Hf": 17.6, "Co": 21.3, "Pt": 29.9}}, "structure": {"cell": {"a": 16.534, "b": 4.556, "c": 6.025, "beta": 109.94}, "sites": [["Hf", "4i", 0.0933, 0, 0.4811], ["Hf", "4i", 0.1784, 0, 0.0059], ["Hf", "4i", 0.2983, 0, 0.6486], ["Hf", "4i", 0.4702, 0, 0.2332], ["Co", "4i", 0.3309, 0, 0.2673], ["Pt", "2a", 0, 0, 0]], "relaxed_in": "r²SCAN", "starting_structure": "a calculated one from the Alexandria database"}, "ground_state": {"method": "r²SCAN", "program": "our DFT code", "energy_above_hull_meV_per_atom": 112, "magnetic_order": "none"}, "run_times": {"this_property": ["Our DFT code, r²SCAN single point with Bader charges (11 atoms, 450 k-points): 74 s on 16 vCPUs (Intel Xeon)."]}}